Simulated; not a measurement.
{"formula": "Pr2Co12P7", "space_group": "P-6", "property": "electric field gradients and quadrupole couplings", "method": {"name": "r²SCAN", "program": "our DFT code", "known_error": "In our tests on 74 crystals, none a known magnet or with a U, 83 quadrupole couplings lay typically 10% from the measured ones, but small ones can be far off, and in four salts with nearly degenerate d orbitals Fe's Mössbauer splittings were mostly 1.6 to 3 times too large."}, "notes": ["The gradients are for atoms at rest. Vzz is the tensor's principal value of largest size. A coupling is the size of eQVzz/h, for the isotope's tabulated quadrupole moment Q (Stone, IAEA, INDC(NDS)-0833, 2021). A site's number counts its element's sites in the structure's order.", "The gradients are those of the magnetic state, whose order, uneven filling of the orbitals or slight distortion can give a site a gradient or an asymmetry that the structure's symmetry forbids. Where it makes a site's atoms differ, the largest is given. An NQR line leaves out the hyperfine field of that order, which would split it.", "In our tests on five metals of lanthanides with 4f in the core, each relaxed in both codes, our DFT code's and VASP's gradients at atoms other than the lanthanide and Pt differed by up to a quarter, and small ones and their asymmetries by more.", "Any hyperfine field from the 4f moments of Pr is left out.", "The remaining notes are on the crystal's structure and ground state.", "Pr is calculated as trivalent, with its 4f electrons held in the core, so their moment and levels are left out. Its PAW file is pslibrary's, regenerated with an added f projector that was set by agreement with VASP.", "r²SCAN puts the magnetic metals Cr, Fe and Co too low in energy beside many of their compounds, so one that has been made can seem unstable, most of all where that element is among its competing phases.", "r²SCAN can give a metal moments that are too large, or that the real one lacks, and can choose the wrong order."], "caution": "Some of these results are doubtful; see the notes after them.", "values": {"sites": {"Pr1": {"Vzz_1e21_V_per_m2": null}, "Pr2": {"Vzz_1e21_V_per_m2": null}, "Co1": {"Vzz_1e21_V_per_m2": -3.31, "asymmetry": 0.22, "Vzz_axis": "at right angles to c", "isotope": "59Co", "quadrupole_coupling_size_MHz": 33.6, "highest_NQR_line_MHz": 7.17}, "Co2": {"Vzz_1e21_V_per_m2": -2.26, "asymmetry": 0.57, "Vzz_axis": "at right angles to c (towards a neighbouring P)", "isotope": "59Co", "quadrupole_coupling_size_MHz": 23.0, "highest_NQR_line_MHz": 4.76}, "Co3": {"Vzz_1e21_V_per_m2": -2.62, "asymmetry": 0.96, "Vzz_axis": "at right angles to c", "isotope": "59Co", "quadrupole_coupling_size_MHz": 26.6, "highest_NQR_line_MHz": 5.13}, "Co4": {"Vzz_1e21_V_per_m2": -4.75, "asymmetry": 0.7, "Vzz_axis": "at right angles to c (towards a neighbouring P)", "isotope": "59Co", "quadrupole_coupling_size_MHz": 48.3, "highest_NQR_line_MHz": 9.8}, "P1": {"Vzz_1e21_V_per_m2": 4.85, "asymmetry": 0.0}, "P2": {"Vzz_1e21_V_per_m2": -2.7, "asymmetry": 0.56}, "P3": {"Vzz_1e21_V_per_m2": 1.17, "asymmetry": 0.25}}}, "structure": {"cell": {"a": 9, "c": 3.699}, "sites": [["Pr", "1a", 0, 0, 0], ["Pr", "1d", "1/3", "2/3", 0.5], ["Co", "3j", 0.0908, 0.3916, 0], ["Co", "3j", 0.3961, 0.2137, 0], ["Co", "3k", 0.0476, 0.7611, 0.5], ["Co", "3k", 0.5519, 0.1266, 0.5], ["P", "1e", "2/3", "1/3", 0], ["P", "3j", 0.0733, 0.6372, 0], ["P", "3k", 0.2697, 0.0417, 0.5]], "relaxed_in": "r²SCAN", "starting_structure": "a calculated one from the Materials Project"}, "ground_state": {"method": "r²SCAN", "program": "our DFT code", "energy_above_hull_meV_per_atom": 12, "magnetic_order_without_4f_moments": "ferromagnetic"}, "notes_on_the_results": {"notes": ["In 10²¹ V/m², Vzz comes out as +0.65 (asymmetry 0.00) at Pr1 and −1.61 (asymmetry 0.00) at Pr2. That isn't given as a value, since the 4f electrons are frozen as a round shell, which leaves out their own gradient.", "By Löwdin's projections, Co1's d orbitals hold 7.95 electrons, and dxy + dx²−y² − (dxz + dyz)/2 − dz² is −0.05, with z along the axis of Vzz; Co3's d orbitals hold 8.00 electrons, and dxy + dx²−y² − (dxz + dyz)/2 − dz² is −0.11, with z along the axis of Vzz; Co4's d orbitals hold 7.87 electrons, and dxy + dx²−y² − (dxz + dyz)/2 − dz² is −0.08, with z along the axis of Vzz. These counts move charge from anions to cations, so they compare only between sites with like neighbours, and to about 0.03 electron. A positive imbalance makes Vzz more positive, but uneven p orbitals, which aren't counted, often outweigh it.", "At P1, P2 and P3, a coarser mesh of k-points may change the gradient by up to a quarter, or by 0.04 × 10²¹ V/m² where it is small.", "Where the asymmetry is near 1, Vzz's sign and axis say little."]}, "run_times": {"this_property": ["Our DFT code, r²SCAN single point with electric field gradients, 2 runs (21 atoms, spin-polarised): 2.2 min (468 k-points) and 3.0 min (833 k-points) on 16 vCPUs (AMD EPYC).", "Our DFT code, r²SCAN single point (21 atoms, 468 k-points, spin-polarised): 2.5 min on 16 vCPUs (AMD EPYC).", "Together these used 2.1 vCPU-hours."]}}